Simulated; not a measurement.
{"formula": "ZnNiSnO(PO4)2", "space_group": "Pnma", "property": "effective masses", "method": {"name": "r²SCAN+U without spin–orbit coupling or phonons, as the bare bands' conductivity masses, averaged over each edge's carriers at 300 K", "program": "The DFT code and BoltzTraP2 26.3.1"}, "notes": ["A carrier's mass is the harmonic mean over directions.", "The distance to the next band is the least at one k-point, among the states within 0.1 eV of the edge.", "A density-of-states mass is that of one band with both spins which would hold as many carriers.", "The moments are held in their order, which a real crystal may have lost at 300 K. Another order, even of nearly the same energy, can halve or double a heavy mass.", "Values are capped at 50 mₑ. A heavier mass is only rough, and the interpolation's noise can make it far too light.", "These masses can depend strongly on the U, and with the same U two codes differed by a quarter in one of our tests. Real carriers in such a crystal may hop as small polarons, which are left out.", "The remaining notes are on the crystal's structure and ground state.", "In our tests on oxides of divalent Mn or Ni, the gap in r²SCAN with a U was mostly too narrow, by up to 1.8 eV.", "r²SCAN+U can choose the wrong magnetic order, or give one to a crystal that really has none."], "caution": "Some of these results are doubtful; see the notes after them.", "values": {"electron_mass_mₑ": 0.47, "electron_masses_by_direction_mₑ": {"along b": 0.39, "along a": 0.5, "along c": 0.55}, "electron_density_of_states_mass_mₑ": 0.39, "effective_density_of_conduction_states_at_300_K_per_cm3": 6.2e+18, "conduction_bottom_at": "Γ", "distance_to_the_next_conduction_band_of_its_spin_eV": 0.55, "distance_to_the_conduction_bottom_of_the_other_spin_eV": 0.02, "hole_mass_mₑ": 3.4, "hole_masses_by_direction_mₑ": {"along b": 1.2, "along a": 21, "along c": "over 50"}, "hole_density_of_states_mass_mₑ": 4.5, "effective_density_of_valence_states_at_300_K_per_cm3": 2.4e+20, "valence_top_at": "Γ", "distance_to_the_next_valence_band_of_its_spin_eV": 0.0, "distance_to_the_valence_top_of_the_other_spin_eV": 0.56}, "structure": {"cell": {"a": 14.498, "b": 6.316, "c": 7.518}, "sites": [["Zn", "4c", 0.1787, 0.25, 0.0331], ["Ni", "4a", 0, 0, 0], ["Sn", "4c", 0.1184, 0.25, 0.6376], ["P", "4c", 0.3083, 0.25, 0.6263], ["P", "4c", 0.4295, 0.25, 0.1457], ["O", "4c", 0.0006, 0.25, 0.5034], ["O", "4c", 0.0632, 0.25, 0.8789], ["O", "4c", 0.2342, 0.25, 0.4767], ["O", "4c", 0.2482, 0.25, 0.7987], ["O", "4c", 0.4766, 0.25, 0.3272], ["O", "8d", 0.1335, 0.5452, 0.1151], ["O", "8d", 0.1363, 0.5628, 0.6244]], "relaxed_in": "r²SCAN+U (U = 2.4 eV on Ni)", "starting_structure": "a calculated one from the Materials Project"}, "ground_state": {"method": "r²SCAN+U", "program": "dft", "energy_above_hull_meV_per_atom": 68, "magnetic_order": "ferromagnetic", "kind_of_order_is_decided_in_this_method": false}, "notes_on_the_results": {"notes": ["Holes, whose edge lies at Γ: 1.24 mₑ along b, 21.2 along a and 55 along c, with a harmonic mean of 3.43. Their density-of-states mass, that of one band with both spins which would hold as many carriers as all their valleys do, is 4.55 mₑ. At the edge's own wavevector, the next band of its spin lies 0.06 eV lower. Among the states within 0.1 eV of the edge, that vertical distance falls to zero. The other spin's edge lies about 0.56 eV lower.", "The remaining notes are on the crystal's structure and ground state.", "The magnetic order is undecided, since the lowest states are too close to rank with confidence."], "on_the_method": {"known_error": "We have no test on magnets or on bands as narrow as its holes', whose masses depend strongly on the functional and the U, and whose real carriers often hop as small polarons."}}, "run_times": {"this_property": ["r²SCAN+U single point with band energies, 10 runs (56 atoms, 60 k-points, spin-polarised): from 47 s (bands at 1 k-point) to 5.9 min (bands at 160 k-points) on 16 vCPUs, summing to 31 min.", "BoltzTraP2, band interpolation and Boltzmann transport (56 atoms, 8 bands, 401 irreducible k-points): 6 s on 4 vCPUs (AMD EPYC).", "Together these used 8.1 vCPU-hours."]}}